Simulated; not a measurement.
{"what": "The passage of one H₂O molecule from the gas through graphene with a six-atom hole (one ring) whose 6 rim atoms are replaced by O.", "series": ["Gases through graphene with a six-atom hole (one ring) whose 6 rim atoms are replaced by O (the gas changes)", "H₂O through openings in graphene (the opening changes)"], "method": "Plane-wave PAW DFT in VASP 6.6.1, with Gaussian smearing of 0.05 eV, and a correction of the energy for the cell's dipole. Structures, and every value that names no other method, are from r²SCAN+rVV10 on a shifted 2×2 k-mesh, at its own lattice constant. Structures, paths and vibrations are on quicker settings (450 eV, coarser grids and softer datasets), and the values under energies are single points at 500 eV. At each minimum and top the next lower total moment was tried too. So was the next higher, if the free guest and the empty sheet have that much, if moments were opposed, or if the gap for turning a spin was under 1.2 eV. Where a low-lying state had two or more unpaired electrons on separate atoms, one start with those opposed was tried as well. The values of HSE06+D3(BJ), rev-vdW-DF2, RPBE+D3(0) are single points at those structures, from r²SCAN+rVV10's lowest spin state and any of another total within 0.4 eV, and not their own minima or saddles. D3 is added by the library dftd3, with no three-body term. Each value under energies includes the change that r²SCAN+rVV10 gave on a shifted 4×4 k-mesh. The periodic cell is neutral, with one guest, and the sheet free-standing, with no substrate or field. Spin is collinear, with no spin–orbit coupling. Energies are static, with no zero-point or thermal terms, except where they say so.", "search": "The learned potential PET-MAD-S 1.6 proposed the structures. It relaxed the gas from 36 random places and turns within the sheet, each at a fixed height and within 3.0 Å of the defect's middle, and from ten above it. From 1 of the lowest of those in which the gas and the sheet stayed whole, it pulled the gas out to both sides, which gave 1 whole way through. r²SCAN+rVV10 followed the lowest from end to end, by our own optimiser: each image was relaxed across the path, with a spring to its proposed place, and the saddles of any highest humps were then converged with no spring. A saddle's order was tested only in the gas's own vibrations. Minima were relaxed in r²SCAN+rVV10 with every atom free and the cell fixed. No way was tried on which the gas comes out in pieces or changes atoms with the sheet, and reactions weren't searched for, so a lower route or minimum may exist.", "lab_check": "This kind missed four of its five marks against measurements, in r²SCAN+rVV10, one of them only for want of two rates. The barriers out of bilayer silica's cage for Ar, Kr and Xe are 1% under, 11% over and 22% over those that we infer from release temperatures on Ru (Zhong et al., Adv. Funct. Mater. 29, 1806583), so their rise from Ar to Xe is 57% too steep. Ten wells on graphene are 19% deeper in all than values scaled from graphite's, and neon's twice as deep. Three wells' heights are within 4%. Of twelve measured limits on rates through perfect sheets, ten are met, and for two we have no rate. We found no measured barrier for a known vacancy, boundary or hole, so those are unchecked.", "known_errors": "The search can miss a lower path or minimum. Eight random cases were searched again, harder and from another seed: seven gave the same within 2 meV, and one a top 16% higher. In cells 1.8 times as large, three cases on graphene and h-BN had tops and wells within 7%. The other functionals are at the main one's lattice constant, so part of their spread is strain. In graphene and h-BN, RPBE gains about 0.8 eV for each Å by which the sheet's bonds lengthen in all, which can be most of a low barrier, and rev-vdW-DF2 a third of that. On the chalcogenides that turns the relaxations' noise into up to 0.01 eV, or all of helium's well. ", "definitions": "Energies count from the free, relaxed gas and the empty sheet, unless they say otherwise. The path runs from above the sheet to below it. A height is that of the gas's centre of mass over the sheet's middle plane, as that lies about the opening. A well is a minimum in which the gas is whole, and none of its atoms lies within 1.2 times their covalent radii's sum of one of the sheet's. A minimum that fails that test counts as bonded, but for a noble gas's. The energy that is simply called the well's is that of the lowest before the path's first hump, or where the faces are alike, of any deeper one after its last, whose mirror image would come first. One within the opening is any between the first and last humps, and can lie outside the sheet. The contacts are the shortest, and the tightest for the atoms' covalent radii, and needn't be whole shells. An element's widening is the mean move, away from the gas and within the sheet's plane, of its atom that is nearest to the gas and any up to 0.3 Å further. A tilt is the angle of the line from its O to the mean of its H from the upward normal.", "empty_sheet": {"cell": "C60O6", "lattice_constant_A": 2.456, "faces_are_alike": true, "widest_straight_channel_radius_to_the_nuclei_A": 2.82, "buckling_A": 0.0, "cell_moment_muB": 0, "about": "It was relaxed from the lowest form that an earlier search, in our DFT code, had found from starts near the plain cut. One whose atoms have hopped to other sites could be lower.", "largest_move_as_the_opening_relaxed_A": 0.04}, "free_gas": {"bonds_A": ["O–H 0.964", "O–H 0.964"], "moment_muB": 0}, "outcome": "In r²SCAN+rVV10 the top lies under the free gas, so it's a barrier only to a molecule that has settled in a well.", "energies": {"top_over_the_free_gas_eV": {"r²SCAN+rVV10": -0.085, "HSE06+D3(BJ)": -0.005, "rev-vdW-DF2": 0.013, "RPBE+D3(0)": 0.098}, "well_over_the_free_gas_eV": {"r²SCAN+rVV10": -0.32, "HSE06+D3(BJ)": -0.27, "rev-vdW-DF2": -0.28, "RPBE+D3(0)": -0.28}, "top_over_the_well_eV": {"r²SCAN+rVV10": 0.231, "HSE06+D3(BJ)": 0.267, "rev-vdW-DF2": 0.289, "RPBE+D3(0)": 0.375}}, "agreement": {"top_over_the_free_gas": "The 4 functionals span 0.18 eV (215% of r²SCAN+rVV10's value), and differ in sign.", "well_over_the_free_gas": "The 4 functionals span 0.050 eV (16% of r²SCAN+rVV10's value), and agree on the sign.", "note": "At the top the sheet's bonds are 0.07 Å shorter in all than when it is empty. By a fit across our cases, that alone raises RPBE+D3(0)'s value by about 0.1 eV, as the sheet isn't at its own lattice constant, so the spread here isn't that of the fully relaxed methods."}, "the_gas's_vibrations_per_cm": {"about": "Harmonic, with the sheet held still, and negative where imaginary. Those under about 100 are within the noise.", "free": [1612, 3812, 3924], "at_the_top": [198, 216, 312, 401, 424, 1615, 3828, 3911], "along_the_path": -76}, "what_zero_point_energy_would_add_to_the_top_eV": 0.097, "well_before_the_top": {"height_A": 1.59, "from_the_axis_A": 0.0, "tilt_degrees": 178, "own_bonds_A": ["O–H 0.967", "O–H 0.967"], "closest_contacts_A": ["H to O 2.31", "H to O 2.31"], "bader_charge_e": 0.0, "largest_move_of_a_sheet_atom_A": 0.02, "cell_moment_muB": 0}, "top_of_the_path": {"height_A": 0.0, "from_the_axis_A": 0.05, "tilt_degrees": 90, "own_bonds_A": ["O–H 0.963", "O–H 0.963"], "closest_contacts_A": ["H to O 1.93", "H to O 1.94"], "bader_charge_e": -0.02, "widening_A": {"O": 0.01}, "largest_move_of_a_sheet_atom_A": 0.02, "cell_moment_muB": 0, "energy_of_deforming_the_sheet_alone_eV": 0.01}, "path": {"about": "In r²SCAN+rVV10 on the quicker settings and the coarser mesh, with the smearing's entropy. Here energies count from the first image, in which the gas is already near the sheet, at about -0.09 eV from the free gas. The images include the saddles that were climbed. The others are only roughly relaxed, on springs, and can lie a few per cent over those. Of two humps that mirror each other only one was climbed.", "images_height_A": [3.55, 3.01, 2.46, 1.97, 1.66, 1.13, 0.53, 0.0, -0.7, -1.31, -1.71, -2.03, -2.46, -3.01, -3.56], "images_eV": [0.0, -0.06, -0.14, -0.19, -0.23, -0.18, -0.05, 0.0, -0.09, -0.21, -0.22, -0.19, -0.15, -0.07, -0.01], "images_tilt_degrees": [170, 168, 176, 176, 178, 157, 118, 90, 55, 12, 7, 23, 30, 31, 31], "saddles": [{"height_A": 0.0, "eV": 0.0}]}, "structures": {"about": "Cartesian positions in Å, from r²SCAN+rVV10, of the guest and then of 24 of the sheet's atoms about its way.", "cell": [[14.737, 0.0, 0.0], [-7.368, 12.762, 0.0], [0.0, 0.0, 14.0]], "empty": ["C -1.21 3.51 0.00", "O 0.00 2.82 0.00", "C 2.43 -2.81 0.00", "C 3.66 -3.53 0.00", "O 2.45 -1.41 0.00", "O 2.45 1.41 0.00", "C 3.65 0.70 0.00", "C 1.21 3.51 0.00", "C 2.43 2.81 0.00", "C 3.65 -0.70 0.00", "C 4.89 -1.40 0.00", "C 4.89 1.40 0.00", "C 3.66 3.53 0.00", "C -3.65 0.70 0.00", "C -1.23 -4.94 0.00", "C -2.43 -2.81 0.00", "C -1.21 -3.51 0.00", "C -3.65 -0.70 0.00", "O -2.45 -1.41 0.00", "O -2.45 1.41 0.00", "C -2.43 2.81 0.00", "C 1.23 -4.94 0.00", "O 0.00 -2.82 0.00", "C 1.21 -3.51 0.00"], "well_before_the_top": ["O 0.00 0.00 1.66", "H 0.00 -0.76 1.06", "H 0.04 0.76 1.06", "C -1.22 3.51 0.00", "O 0.00 2.82 0.01", "C 2.43 -2.81 0.00", "C 3.66 -3.53 0.00", "O 2.45 -1.41 -0.02", "O 2.45 1.41 -0.02", "C 3.64 0.70 0.00", "C 1.22 3.51 0.00", "C 2.43 2.81 -0.01", "C 3.64 -0.70 0.00", "C 4.89 -1.40 0.00", "C 4.89 1.40 0.00", "C 3.66 3.53 0.00", "C -3.64 0.70 -0.01", "C -1.23 -4.94 0.00", "C -2.43 -2.81 -0.01", "C -1.22 -3.51 0.00", "C -3.64 -0.70 -0.01", "O -2.45 -1.41 -0.02", "O -2.45 1.41 -0.02", "C -2.43 2.81 -0.01", "C 1.23 -4.94 0.00", "O 0.00 -2.82 0.01", "C 1.22 -3.51 0.00"], "top_of_the_path": ["O 0.10 -0.06 0.00", "H -0.79 -0.42 -0.01", "H -0.02 0.89 0.01", "C -1.22 3.51 0.00", "O 0.00 2.83 0.00", "C 2.44 -2.80 0.00", "C 3.66 -3.54 0.00", "O 2.46 -1.42 0.00", "O 2.45 1.42 -0.01", "C 3.65 0.70 0.00", "C 1.22 3.51 0.00", "C 2.44 2.81 0.00", "C 3.65 -0.71 0.00", "C 4.89 -1.40 0.00", "C 4.89 1.40 0.00", "C 3.66 3.54 0.00", "C -3.65 0.70 0.00", "C -1.23 -4.94 0.00", "C -2.43 -2.81 0.00", "C -1.21 -3.51 0.00", "C -3.65 -0.70 0.00", "O -2.45 -1.42 0.00", "O -2.45 1.42 0.00", "C -2.44 2.81 0.00", "C 1.23 -4.94 0.00", "O 0.00 -2.83 0.00", "C 1.21 -3.51 0.00"]}, "run_times": ["r²SCAN+rVV10 relaxations of the perfect sheet's unit in VASP, at eight lattice constants (2 atoms): 292 s on 8 vCPUs (AMD EPYC).", "r²SCAN+rVV10 relaxation in VASP, with any trials of other spin states, 5 runs (66 to 69 atoms): 544 to 2,760 s each on 16 vCPUs (AMD EPYC, Intel Xeon).", "r²SCAN+rVV10 relaxation in VASP, with any trials of other spin states (3 atoms): 185 s on 8 vCPUs (AMD EPYC).", "a search for resting places and paths, by the learned potential PET-MAD-S 1.6 (69 atoms): 902 s on 8 vCPUs (Intel Xeon).", "r²SCAN+rVV10 relaxation of one image across its path, in VASP, 15 runs (69 atoms): 290 to 919 s each on 16 vCPUs (AMD EPYC, Intel Xeon).", "r²SCAN+rVV10 search for a saddle in VASP, with the guest's vibrations and any trials of other spin states there (69 atoms): 7,269 s on 16 vCPUs (AMD EPYC).", "single points in VASP, with any trials of other spin states, by r²SCAN+rVV10, rev-vdW-DF2, RPBE+D3(0), 3 runs (66 to 69 atoms): 2,365 to 2,959 s each on 16 vCPUs (AMD EPYC).", "single points in VASP, with any trials of other spin states, by r²SCAN+rVV10, HSE06+D3(BJ), 3 runs (66 to 69 atoms): 1,457 to 1,677 s each on 32 vCPUs (AMD EPYC).", "single points in VASP, with any trials of other spin states, by r²SCAN+rVV10 (66 atoms): 551 s on 16 vCPUs (AMD EPYC).", "the guest's vibrations by finite differences, in r²SCAN+rVV10, in VASP (3 atoms): 719 s on 8 vCPUs (AMD EPYC).", "single points in VASP, with any trials of other spin states, by r²SCAN+rVV10, rev-vdW-DF2, RPBE+D3(0) (3 atoms): 199 s on 8 vCPUs (AMD EPYC).", "single points in VASP, with any trials of other spin states, by r²SCAN+rVV10, HSE06+D3(BJ) (3 atoms): 181 s on 8 vCPUs (AMD EPYC).", "single points in VASP, with any trials of other spin states, by r²SCAN+rVV10 (3 atoms): 125 s on 8 vCPUs (AMD EPYC)."]}